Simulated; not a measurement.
{"formula": "Ba3ThSe7", "space_group": "Imm2", "property": "relaxed structure and ground state", "method": {"name": "PBE", "program": "VASP 6.6.1", "in_general": "The crystal is relaxed with density functional theory in VASP, a plane-wave PAW code, using PBE, a GGA functional, with spin. DFT starts from a learned potential's guess (PET-MAD or PET-OMat) where that lies near the starting structure, and from the starting structure too where the guess goes far. A few collinear magnetic orders are tried wherever a moment survives, and the relaxation keeps the starting symmetry unless such an order lowers it. All this is at 0 K, for perfectly ordered crystals, without zero-point energy, spin–orbit coupling, a Hubbard U or long-range dispersion forces. VASP gives the energies, forces and stresses, and our own optimiser moves the atoms and the cell, with the stress corrected for the finite cutoff."}, "notes": ["Thorium has no stable isotope, so this crystal is radioactive."], "values": {"volume_Å3_per_atom": 32.33, "density_g_per_cm3": 5.59, "formation_energy_eV_per_atom": -1.661, "band_gap_eV": 0.91, "least_direct_gap_eV": 0.91, "magnetic_order": "none"}, "structure": {"cell": {"a": 5.869, "b": 12.597, "c": 9.619}, "sites": [["Ba", "2a", 0, 0, 0], ["Ba", "4d", 0, 0.261, 0.2905], ["Th", "2b", 0, 0.5, 0.9065], ["Se", "2a", 0, 0, 0.3486], ["Se", "4c", 0.2951, 0, 0.6971], ["Se", "4d", 0, 0.2671, 0.947], ["Se", "4d", 0, 0.4046, 0.6126]], "relaxed_in": "PBE", "starting_structure": "a calculated one from the Materials Project", "before_relaxation": {"space_group": "Imm2", "cell": {"a": 5.867, "b": 12.618, "c": 9.625}, "sites": [["Ba", "2a", 0, 0, 0], ["Ba", "4d", 0, 0.2606, 0.2925], ["Th", "2b", 0, 0.5, 0.9085], ["Se", "2a", 0, 0, 0.35], ["Se", "4c", 0.2969, 0, 0.6985], ["Se", "4d", 0, 0.268, 0.9487], ["Se", "4d", 0, 0.4057, 0.614]]}}, "notes_on_the_results": {"notes": ["Relaxed Ba₃ThSe₇: space group Imm2, 11 atoms in the primitive cell, 32.33 Å³ per atom, 5.59 g/cm³", "Neighbours: Ba1 has 9 Se (5 at 3.35, 2 at 3.39 and 2 at 3.40 Å). Ba2 has 9 Se at 3.31 to 3.99 Å. Th has 8 Se at 2.96 to 3.07 Å. Se1 has 2 Th at 2.99 Å (159° apart) and 3 Ba (2 at 3.34 and 1 at 3.35 Å). Se2 has 1 Se at 2.41 Å, 1 Th at 3.04 Å and 3 Ba (2 at 3.36 and 1 at 3.39 Å). Se3 has 1 Th at 2.96 Å and 4 Ba (1 at 3.31, 2 at 3.32 and 1 at 3.40 Å). Se4 has 1 Se at 2.40 Å, 1 Th at 3.07 Å and 5 Ba (2 at 3.35, 1 at 3.59 and 2 at 3.99 Å).", "Formation energy: −1.661 eV per atom, from bcc Ba (space group Im-3m), fcc Th (space group Fm-3m) and trigonal Se (space group P3_121).", "Magnetism: no moments survive from a start with parallel spins.", "Band gap (PBE): 0.91 eV, direct, at a point near k = (0.5, 0, 0). The conduction bands are as low at the zone-boundary point k = (0.5, 0.5, 0), to within 0.01 eV. Here k is in the reciprocal axes of the conventional cell."]}, "run_times": {"this_calculation": ["VASP, PBE single point, 2 runs (11 atoms): 36 s (24 k-points, spin-polarised, light settings) and 2.0 min (72 k-points) on 16 vCPUs.", "The learned potential PET-OMat, finite-difference Hessian to precondition DFT's relaxation (11 atoms): 11 s on 4 vCPUs (Intel Xeon).", "VASP, PBE relaxation (11 atoms, 24 k-points, 2 steps): 63 s on 16 vCPUs (AMD EPYC).", "VASP, PBE single point with band energies (11 atoms, 32 k-points, bands at 79 k-points): 3.6 min on 16 vCPUs (AMD EPYC).", "Together these used 1.9 vCPU-hours."]}}